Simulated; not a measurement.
{"formula": "Gd2TiO5", "space_group": "Pnma", "property": "core-level binding energy in X-ray photoemission", "of": {"line": "O 1s"}, "method": {"name": "HSE06 without the valence electrons' spin–orbit coupling, with a core electron taken out of one atom in a supercell of 96 atoms, and the valence electrons relaxed (ΔSCF)", "program": "dft", "known_error": "In our tests without moments, this calculation in HSE06 missed 25 measured lines of B to Ti by 0.45 eV on average, mostly on the low side."}, "notes": ["The spins were started in the crystal's antiferromagnetic order.", "The hole leaves the supercell charged. The DFT code adds 0.39 eV for its periodic images, with the electrons' permittivity of 4.7 to 4.9 that it gives in PBEsol.", "Counted from the valence band's top, an energy tells as much of that top as of the atom's charge, and a spectrum that is counted from the Fermi level would lie higher.", "The sites of O are numbered as the structure lists them, and a value without a site is the mean over its atoms.", "The energies are the calculation's own, with no measured line to set their scale. In the supercell, the DFT code's search for a lower state of the electrons was off. Satellites, vibrations and surfaces are left out.", "The remaining notes are on the crystal's structure and ground state.", "In a wide-gap oxide of Ti, V, Nb, Ta, Mo or W, the gap in r²SCAN is typically 0 to 15% below the measured edge of absorption, by our tests.", "r²SCAN can choose the wrong magnetic order, or give one to a crystal that really has none."], "caution": "The crystal's structure or ground state is in some doubt; see the notes after the results.", "values": {"binding_energy_from_the_valence_band_top_eV": 526.25, "binding_energy_from_the_valence_band_top_by_site_eV": {"O1": 526.58, "O2": 526.12, "O3": 526.33, "O4": 526.51, "O5": 525.7}, "counted_from": "the valence band's top"}, "structure": {"cell": {"a": 10.486, "b": 3.744, "c": 11.336}, "sites": [["Gd", "4c", 0.1117, 0.25, 0.2222], ["Gd", "4c", 0.1368, 0.25, 0.5562], ["Ti", "4c", 0.177, 0.25, 0.8792], ["O", "4c", 0.0122, 0.25, 0.8447], ["O", "4c", 0.224, 0.25, 0.0405], ["O", "4c", 0.2601, 0.25, 0.73], ["O", "4c", 0.2651, 0.25, 0.3819], ["O", "4c", 0.4932, 0.25, 0.1046]], "relaxed_in": "r²SCAN", "starting_structure": "a calculated one from the Materials Project"}, "ground_state": {"method": "r²SCAN", "program": "dft", "energy_above_hull_meV_per_atom": 0, "magnetic_order": "antiferromagnetic", "kind_of_order_is_decided_in_this_method": false}, "notes_on_the_results": {"notes": ["The same calculation in plain r²SCAN gives a mean of 527.72 eV. Part of that difference is the core's own, and alike in all of the element's crystals.", "The remaining notes are on the crystal's structure and ground state.", "Learned potentials relaxed some other structures of this formula and put them higher, and DFT didn't calculate them, so one may still be lower.", "The magnetic order is undecided, since the lowest states are too close to rank with confidence.", "The gap depends on the order: in r²SCAN and on the same k-points, another state, with a net moment of 3.5 μB per formula unit, has a gap that is 0.05 eV narrower."]}, "run_times": {"this_property": ["HSE06 single point (32 atoms, 12 k-points, spin-polarised): 2.0 min on 16 vCPUs (AMD EPYC).", "PBEsol DFPT permittivity and Born charges with their ground state (32 atoms, 24 k-points, 128-point k-mesh for the field's response in a reduced basis, spin-polarised): 8.6 min on 16 vCPUs (AMD EPYC).", "pydefect, image-charge correction: 2 s on 4 vCPUs (AMD EPYC).", "HSE06 ΔSCF core-level binding energy from a ground state and a core-hole run, 5 runs (96 atoms, 4 k-points, spin-polarised): 35 to 77 min each on 32 vCPUs, summing to 4.7 h.", "r²SCAN single point (32 atoms, 12 k-points, spin-polarised): 47 s on 4 vCPUs (AMD EPYC).", "r²SCAN ΔSCF core-level binding energy from a ground state and a core-hole run, 5 runs (96 atoms, 4 k-points, spin-polarised): 3.6 to 4.7 min each on 16 vCPUs (AMD EPYC), summing to 20 min.", "Together these used 157 vCPU-hours."]}}